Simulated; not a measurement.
{"material": "amorphous SiO₂/largely crystalline HfO₂ with an oxide layer of 75% Gd and 25% Be", "family": "dipole layers between amorphous silica and largely crystalline hafnia", "design": {"dopant": "Be", "codopant": "Gd", "share": 75}, "added_cations_1e14_per_cm2": {"Be": 1.81, "Gd": 5.44}, "method": "Learned potentials made this structure. NEP89 quenched the two films, and PET-MAD relaxed them, and then, with every mass set to 25 u, melted the middle of the stack at 5000 K, held it at 3200 K for 4.5 ps, cooled it to 1400 K in 9 ps and then to 100 K, and relaxed it. r²SCAN in VASP at 420 eV (PAW, Γ point, dipole correction) then relaxed it for up to 12 steps, towards 0.12 eV/Å. Atoms tagged 0 stayed where the potentials put them, and those tagged 2 moved as one body. A threshold shift is the vacuum step of a blank, which is the same stack with a layer of HfO₂, less this stack's. The learned potential is poor for open 4f shells, so it melted Y in place of Gd, and only the DFT relaxation tells the two apart. There Gd is trivalent, with its 4f electrons held in the core, so their levels are left out of the gap. Our DFT code has no PAW file of Eu, Gd or Yb with 4f in the core, so VASP calculated these cells. The undoped ones are our DFT code's.", "check_against_measurements": "This method missed its check: for six elements, differences between mean shifts were 0.32 V off, where 0.25 was allowed and predicting no change gives 0.44. That supports a large change's direction, and not its size. The other quantities are unchecked. No measured shift was compared for Be. Measured with Gd alone, in other stacks: about −0.35 V from a cap of unknown dose, though +0.11 V without the gate's silicon overlayer (Caraveo-Frescas et al., Applied Physics Letters, 2012).", "limits": "There is no silicon channel, gate metal or fixed charge, and the layer was put at the interface by hand. The potentials have no explicit long-range electrostatics. PET-MAD's energies favour large dipoles more than r²SCAN's do, so it probably exaggerates differences between layers. The slab's free faces can set its gap. The melt's height is fixed by an assumed volume for each oxide, which the added thickness mostly repeats.", "note": "This is one small glass. Its step scatters from glass to glass by 0.6 to 1.2 V, depending on the layer, so only the mean of many is a prediction. A state's shares are of its weight inside VASP's PAW spheres, and another division would give other shares.", "zero_of_the_shifts": "The blank only adds HfO₂ to HfO₂, which should shift nothing, yet its vacuum step lies 0.26 ± 0.05 V from that of the stack with no layer, for an unknown cause. So the zero of these shifts is unsure by about that much, and those from the blank were mostly more negative than the measured ones.", "threshold_shift_of_all_cells_V": {"mean": -0.339, "standard_error": 0.062, "cells": 125, "mean_from_the_stack_with_no_layer": -0.072}, "r2SCAN": {"vacuum_step_hafnia_less_silica_eV": -1.504, "slab_gap_eV": 3.989, "highest_filled_state_shares": {"O": 0.96, "Si": 0.01, "Hf": 0.0, "Gd": 0.03, "Be": 0.0}, "lowest_empty_state_shares": {"O": 0.17, "Si": 0.0, "Hf": 0.72, "Gd": 0.11, "Be": 0.0}, "threshold_shift_V": -0.118, "largest_force_left_eV_per_angstrom": 0.087, "dopants": {"Be": {"effective_coordination_number": 3.68, "oxygen_bond_angstrom": 1.633, "share_of_its_oxygens_on_Si": 0.5, "share_of_its_oxygens_on_Hf": 0.5}, "Gd": {"effective_coordination_number": 5.58, "oxygen_bond_angstrom": 2.333, "share_of_its_oxygens_on_Si": 0.47, "share_of_its_oxygens_on_Hf": 0.73}}, "Si_O_Si_bridges": 38, "oxygens_on_one_Si": 20, "O_O_bonds": 0}, "structure_from_the_learned_potentials": {"cell_angstrom": [10.5, 10.5, 29.0], "elements": "O Si O Si O O O Si Si Si Si O O O O O O O Si O O O O O O O O Si Si O O O Si Si Si Si O O O O O Si O Si Si O O Si O O O Si Si Si O O Si O O O O O O O O O O Si Si O O Si O O O O Hf O Hf O Hf O O O O O O O Hf O O O O Hf O Hf Hf Hf Hf Hf O O O O O O O O Hf Hf O O O O O O O O Hf Hf O O Hf O Hf O O Hf O Hf O Hf O O Hf O Hf O Hf Hf O Hf O O O Gd O Gd Be O Gd O O Gd O O Be Gd O Gd O O O", "tags": "1110001101110111100011001101110100101100111100011110000000010000010000011221121111111212211212212211222212111121112221121222222221121121221211221111111111111111111", "positions_angstrom": [[7.995, 5.497, 13.546], [3.105, 1.783, 12.394], [7.165, 2.49, 10.312], [8.991, 2.382, 6.534], [5.299, 9.043, 7.433], [9.316, 6.219, 5.448], [10.408, 3.287, 14.548], [5.873, 1.578, 13.42], [4.609, 7.704, 8.016], [1.897, 4.514, 11.713], [5.456, 6.224, 10.237], [1.244, 0.466, 10.535], [9.418, 9.768, 7.795], [6.922, 2.804, 13.157], [4.619, 6.137, 14.356], [3.056, 5.525, 12.215], [4.294, 5.216, 9.739], [3.86, 3.095, 8.321], [1.38, 1.75, 6.893], [6.755, 5.609, 5.44], [2.027, 3.028, 12.521], [4.918, 7.671, 9.608], [10.026, 8.776, 5.447], [5.055, 3.831, 6.181], [5.661, 6.648, 11.772], [9.113, 0.873, 9.85], [8.08, 2.36, 7.888], [3.501, 6.646, 13.311], [8.308, 7.076, 13.764], [9.289, 7.611, 12.563], [10.437, 7.407, 7.645], [2.476, 0.458, 13.035], [5.292, 5.45, 6.114], [2.692, 6.386, 6.465], [2.596, 0.914, 9.642], [8.342, 5.941, 9.074], [2.088, 7.08, 14.111], [6.866, 5.564, 9.792], [0.071, 2.704, 6.806], [8.96, 0.892, 5.829], [2.017, 4.267, 10.099], [10.222, 0.89, 11.048], [9.318, 5.246, 10.113], [9.157, 8.817, 11.478], [9.948, 10.167, 6.297], [8.339, 5.241, 7.633], [8.464, 3.611, 5.615], [7.695, 1.473, 9.206], [7.567, 8.93, 11.216], [9.796, 10.188, 12.101], [2.685, 7.942, 19.285], [4.161, 2.634, 6.799], [5.199, 0.071, 7.948], [8.218, 5.172, 6.014], [0.951, 0.298, 6.294], [2.693, 2.35, 6.127], [10.4, 7.28, 6.015], [2.547, 5.174, 7.558], [3.906, 0.121, 8.926], [10.117, 8.584, 10.162], [8.208, 7.57, 8.914], [5.4, 6.366, 7.481], [3.919, 6.022, 5.431], [6.625, 0.3, 8.655], [1.715, 1.569, 8.456], [3.419, 1.699, 10.805], [4.995, 1.237, 6.822], [9.597, 8.398, 8.645], [3.162, 4.442, 8.886], [3.12, 7.67, 7.359], [1.366, 6.71, 5.613], [2.608, 5.825, 17.25], [8.132, 5.626, 19.027], [1.886, 9.648, 23.565], [1.887, 6.15, 23.569], [0.83, 9.503, 15.279], [6.429, 5.66, 18.038], [1.884, 2.648, 23.566], [5.936, 8.667, 12.275], [0.198, 6.09, 19.851], [4.61, 8.124, 19.184], [6.468, 7.735, 18.066], [8.606, 0.498, 15.882], [1.327, 6.843, 17.148], [2.217, 4.715, 16.084], [4.291, 4.4, 21.556], [0.208, 1.384, 17.518], [9.54, 4.406, 21.555], [3.037, 7.899, 23.141], [5.855, 1.314, 15.044], [7.65, 3.002, 16.016], [9.544, 7.898, 21.556], [9.262, 7.368, 15.083], [3.033, 0.898, 23.138], [6.812, 0.901, 21.752], [4.19, 3.872, 19.397], [0.451, 9.648, 22.036], [5.702, 6.15, 22.04], [9.599, 9.208, 16.012], [0.829, 7.766, 18.96], [9.537, 0.905, 21.553], [1.566, 4.4, 21.751], [9.577, 9.652, 23.504], [9.575, 2.653, 23.506], [5.918, 9.62, 19.945], [9.579, 6.15, 23.511], [3.25, 2.262, 18.65], [6.959, 8.054, 13.92], [9.506, 2.418, 16.096], [9.576, 4.27, 19.344], [6.816, 4.401, 21.75], [0.459, 2.743, 19.884], [5.692, 2.636, 20.002], [5.301, 6.105, 19.79], [4.287, 0.9, 21.556], [7.138, 6.15, 23.569], [4.328, 9.651, 23.513], [2.513, 1.896, 16.073], [1.786, 2.928, 17.48], [8.283, 0.9, 23.137], [3.826, 8.189, 12.751], [4.328, 6.148, 23.509], [8.287, 7.899, 23.14], [1.571, 7.899, 21.75], [3.033, 4.398, 23.14], [7.135, 2.652, 23.567], [6.818, 7.898, 21.752], [5.698, 2.651, 22.039], [7.137, 9.649, 23.566], [6.79, 1.084, 19.336], [0.422, 9.642, 19.878], [5.699, 9.649, 22.041], [8.445, 2.437, 19.226], [3.954, 9.501, 15.13], [0.448, 2.65, 22.036], [8.368, 10.331, 19.236], [8.285, 4.4, 23.139], [1.562, 0.899, 21.749], [10.047, 0.944, 19.385], [0.45, 6.151, 22.04], [2.521, 4.801, 18.542], [2.409, 9.276, 14.058], [4.293, 7.906, 21.559], [4.325, 2.65, 23.508], [10.064, 2.325, 11.861], [0.568, 5.575, 14.896], [4.448, 9.301, 17.606], [8.261, 3.875, 11.475], [7.012, 1.478, 16.111], [4.42, 2.316, 13.153], [4.224, 0.731, 16.647], [6.297, 1.097, 17.482], [0.516, 4.81, 12.548], [8.016, 8.234, 19.526], [5.86, 0.134, 12.678], [6.71, 6.009, 16.107], [0.364, 3.16, 13.007], [5.291, 7.835, 15.965], [9.648, 8.429, 17.82], [6.342, 4.47, 14.69], [4.056, 6.573, 17.274], [10.238, 3.944, 17.379], [5.27, 4.083, 17.79]]}, "structure_after_r2SCAN": {"cell_angstrom": [10.5, 10.5, 29.0], "elements": "O Si O Si O O O Si Si Si Si O O O O O O O Si O O O O O O O O Si Si O O O Si Si Si Si O O O O O Si O Si Si O O Si O O O Si Si Si O O Si O O O O O O O O O O Si Si O O Si O O O O Hf O Hf O Hf O O O O O O O Hf O O O O Hf O Hf Hf Hf Hf Hf O O O O O O O O Hf Hf O O O O O O O O Hf Hf O O Hf O Hf O O Hf O Hf O Hf O O Hf O Hf O Hf Hf O Hf O O O Gd O Gd Be O Gd O O Gd O O Be Gd O Gd O O O", "tags": "1110001101110111100011001101110100101100111100011110000000010000010000011221121111111212211212212211222212111121112221121222222221121121221211221111111111111111111", "positions_angstrom": [[8.033, 5.396, 13.397], [3.212, 1.777, 12.363], [7.202, 2.486, 10.313], [8.991, 2.382, 6.534], [5.299, 9.043, 7.433], [9.316, 6.219, 5.448], [10.583, 3.161, 14.464], [5.999, 1.492, 13.292], [4.609, 7.704, 8.016], [1.945, 4.485, 11.68], [5.48, 6.19, 10.204], [1.285, 0.4, 10.505], [9.418, 9.768, 7.795], [7.072, 2.694, 13.062], [4.725, 6.066, 14.26], [3.125, 5.482, 12.135], [4.301, 5.208, 9.721], [3.86, 3.095, 8.321], [1.38, 1.75, 6.893], [6.755, 5.609, 5.44], [2.136, 3.018, 12.516], [4.936, 7.659, 9.609], [10.026, 8.776, 5.447], [5.055, 3.831, 6.181], [5.716, 6.593, 11.739], [9.132, 0.848, 9.837], [8.08, 2.36, 7.888], [3.6, 6.584, 13.227], [8.388, 6.954, 13.67], [9.362, 7.539, 12.487], [10.437, 7.407, 7.645], [2.619, 0.419, 12.966], [5.292, 5.45, 6.114], [2.692, 6.386, 6.465], [2.611, 0.911, 9.628], [8.342, 5.941, 9.074], [2.206, 7.02, 14.041], [6.876, 5.534, 9.747], [0.071, 2.704, 6.806], [8.96, 0.892, 5.829], [2.018, 4.238, 10.071], [10.267, 0.84, 11.01], [9.368, 5.29, 10.086], [9.225, 8.772, 11.448], [9.948, 10.167, 6.297], [8.339, 5.241, 7.633], [8.464, 3.611, 5.615], [7.705, 1.464, 9.205], [7.641, 8.886, 11.16], [9.834, 10.152, 12.08], [3.029, 7.716, 19.063], [4.161, 2.634, 6.799], [5.199, 0.071, 7.948], [8.218, 5.172, 6.014], [0.951, 0.298, 6.294], [2.693, 2.35, 6.127], [10.4, 7.28, 6.015], [2.547, 5.174, 7.558], [3.906, 0.121, 8.926], [10.184, 8.563, 10.133], [8.208, 7.57, 8.914], [5.4, 6.366, 7.481], [3.919, 6.022, 5.431], [6.625, 0.3, 8.655], [1.715, 1.569, 8.456], [3.444, 1.723, 10.761], [4.995, 1.237, 6.822], [9.597, 8.398, 8.645], [3.162, 4.442, 8.886], [3.12, 7.67, 7.359], [1.366, 6.71, 5.613], [2.955, 5.653, 17.089], [8.497, 5.444, 18.764], [2.28, 9.456, 23.295], [2.281, 5.958, 23.3], [0.986, 9.371, 15.136], [6.79, 5.499, 17.789], [2.278, 2.456, 23.296], [6.015, 8.598, 12.174], [0.567, 5.896, 19.615], [4.948, 7.907, 18.98], [6.791, 7.552, 17.84], [8.817, 0.378, 15.721], [1.653, 6.65, 16.978], [2.543, 4.562, 15.914], [4.685, 4.208, 21.286], [0.521, 1.248, 17.289], [9.935, 4.214, 21.285], [3.431, 7.707, 22.871], [6.049, 1.217, 14.911], [7.875, 2.874, 15.888], [9.938, 7.706, 21.286], [9.371, 7.247, 14.977], [3.428, 0.706, 22.868], [7.206, 0.709, 21.482], [4.575, 3.679, 19.126], [0.845, 9.456, 21.766], [6.096, 5.958, 21.77], [9.778, 9.078, 15.854], [1.172, 7.595, 18.758], [9.932, 0.713, 21.283], [1.96, 4.208, 21.481], [9.971, 9.46, 23.234], [9.969, 2.46, 23.236], [6.328, 9.427, 19.703], [9.973, 5.958, 23.242], [3.603, 2.099, 18.37], [7.061, 7.977, 13.806], [9.716, 2.286, 15.978], [9.927, 4.107, 19.128], [7.21, 4.209, 21.48], [0.827, 2.571, 19.631], [6.068, 2.457, 19.736], [5.698, 5.891, 19.559], [4.681, 0.708, 21.286], [7.532, 5.958, 23.299], [4.722, 9.459, 23.244], [2.781, 1.781, 15.832], [2.09, 2.794, 17.247], [8.677, 0.708, 22.868], [3.91, 8.125, 12.647], [4.722, 5.955, 23.239], [8.681, 7.707, 22.87], [1.965, 7.707, 21.48], [3.428, 4.206, 22.87], [7.529, 2.46, 23.297], [7.212, 7.706, 21.482], [6.092, 2.459, 21.77], [7.531, 9.456, 23.296], [7.17, 0.886, 19.112], [0.8, 9.481, 19.625], [6.093, 9.457, 21.771], [8.82, 2.266, 18.99], [4.107, 9.401, 15.014], [0.842, 2.458, 21.767], [8.759, 10.172, 18.909], [8.679, 4.208, 22.869], [1.956, 0.707, 21.479], [10.416, 0.773, 19.142], [0.844, 5.959, 21.77], [2.882, 4.616, 18.367], [2.577, 9.213, 13.938], [4.687, 7.713, 21.289], [4.719, 2.457, 23.238], [10.18, 2.276, 11.808], [0.735, 5.47, 14.919], [4.754, 9.125, 17.469], [8.406, 3.86, 11.469], [7.266, 1.338, 15.928], [4.564, 2.292, 13.079], [4.474, 0.602, 16.547], [6.613, 0.898, 17.303], [0.56, 4.753, 12.499], [8.372, 8.056, 19.29], [5.904, 0.06, 12.547], [6.991, 5.879, 15.877], [0.481, 3.09, 12.945], [5.533, 7.733, 15.769], [10.002, 8.23, 17.604], [6.366, 4.273, 14.606], [4.396, 6.407, 17.146], [10.565, 3.839, 17.164], [5.599, 3.94, 17.486]]}, "run_times": ["melt and quench of 2 cells with the learned potential PET-MAD, 64 runs (163 atoms): 2,070 to 7,181 s each on 4 vCPUs (AMD EPYC, Intel Xeon).", "r²SCAN relaxation in VASP, 127 runs (163 atoms): 736 to 7,932 s each on 16 vCPUs (AMD EPYC, Intel Xeon).", "HSE06 single point in VASP, 4 runs (163 atoms): 1,262 to 3,246 s each on 16 vCPUs (AMD EPYC)."]}